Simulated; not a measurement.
{"formula": "MnPt5Ga", "space_group": "P4/mmm", "property": "plasma frequency and Fermi velocity", "method": {"name": "r²SCAN", "program": "The DFT code and BoltzTraP2 26.3.1", "known_error": "In our tests on 28 metals, its plasma frequencies missed the measured ones by 13% in the median and were mostly too high, most of all in the magnets Fe and FeSn, at 1.7 and 2.6 times the measured."}, "notes": ["BoltzTraP2 interpolated the bands from 1155 irreducible k-points. The sums over the Fermi surface are at 300 K, without spin–orbit coupling. The plasma frequency is Drude's, unscreened. All electrons are taken to have one mean free path λ, which isn't calculated. Correlations that make electrons heavier are left out.", "These are the figures of the magnetic order that is given, and can change much with that order.", "The remaining notes are on the crystal's structure and ground state.", "r²SCAN can give a metal moments that are too large, or that the real one lacks, and can choose the wrong order."], "values": {"plasma_frequency_eV": 5.34, "rms_fermi_velocity_1e5_m_per_s": 4.91, "resistivity_times_mean_free_path_1e-16_ohm_m2": 10.1, "lowest_plasma_frequency_eV": 4.73, "highest_plasma_frequency_eV": 5.62, "resistivity_times_mean_free_path_along_best_axis_1e-16_ohm_m2": 9.54, "resistivity_times_mean_free_path_along_worst_axis_1e-16_ohm_m2": 11.5, "spin_polarisation_of_current_percent": 20}, "structure": {"cell": {"a": 3.903, "c": 7.225}, "sites": [["Mn", "1a", 0, 0, 0], ["Pt", "1c", 0.5, 0.5, 0], ["Pt", "4i", 0, 0.5, 0.2735], ["Ga", "1d", 0.5, 0.5, 0.5]], "relaxed_in": "r²SCAN", "starting_structure": "a calculated one from the Alexandria database"}, "ground_state": {"method": "r²SCAN", "program": "dft", "energy_above_hull_meV_per_atom": 70, "magnetic_order": "ferromagnetic"}, "notes_on_the_results": {"notes": ["The plasma frequency is 5.62 eV in the ab plane and 4.73 along c, with a root mean square of 5.34.", "The resistivity times λ is 9.54 × 10⁻¹⁶ Ω m² in the ab plane and 11.5 along c, with a harmonic mean of 10.1.", "The mean plasma frequency is 4.14 eV for the majority spin and 3.37 eV for the minority spin, which add in squares. In these sums the two spins have 0.34 and 0.37 states per eV and atom, with root-mean-square velocities of 5.48 and 4.31 × 10⁵ m/s. With one relaxation time, the current's spin polarisation is 20%, in favour of the majority spin."]}, "run_times": {"this_property": ["r²SCAN single point with band energies, 8 runs (7 atoms, 784 k-points, spin-polarised): from 11 s (bands at 450 k-points) to 26 s (bands at 577 k-points) on 16 vCPUs, summing to 2.5 min.", "BoltzTraP2, band interpolation and Boltzmann transport, 4 runs (7 atoms): from 15 s (15 bands, 450 irreducible k-points) to 25 s (15 bands, 1,155 irreducible k-points) on 4 vCPUs (AMD EPYC), summing to 79 s.", "Together these used 45 vCPU-minutes."]}}